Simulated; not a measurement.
{"material": "AlN with In on 25% of the cation sites, with the dopants in quasi-random arrangement 3, stress-free", "wanted": "its permittivity, stiffness and piezoelectric constants", "series": ["AlN with 12 In on cation sites, in a cell of 48 formula units, stress-free: the dopants' arrangement changes", "AlN with 12 X on cation sites, in a cell of 48 formula units, with the dopants in quasi-random arrangement 3, stress-free: the element X changes", "AlN with n In on cation sites, in a cell of 48 formula units, with the dopants in quasi-random arrangement 3, stress-free: the number n changes"], "method": "Plane-wave PAW DFT in our DFT code, at 0 K, in a neutral periodic cell of 48 formula units, Al36In12N48, with a smooth cutoff centred at 570 eV (510 in HSE06). Structures were searched with the learned potential PET-MAD, and relaxed on the forces of r²SCAN+rVV10. The cations are in one fixed quasi-random arrangement. The cell's a and c are relaxed, and it keeps its hexagonal shape. Values in r²SCAN, PBEsol, LDA and HSE06 are each relaxed again in that functional, on its own lattice. Gaps are between the last filled and the first empty level on four k-points that include Γ, after a search for lower electronic states. Optical permittivities and Born charges are by perturbation theory, on k-points that our DFT code refines. The ions' harmonic response, the stiffness and the Berry phases are by finite differences on the k-point (¼, ¼, ¼), and in HSE06 on those four points.", "definitions": "Permittivities are relative and at fixed strain, stiffnesses are at fixed field, and piezoelectric constants are the proper ones. All are those of one domain, with no part from moving walls, hopping defects or a change of phase. Axis 3 is c, from a cation to the anion that it bonds along c, and the tensors are averaged about it. d33f = e33/C33 and e31f = e31 − e33·C13/C33 are a clamped film's, kt² = e33²/(e33² + ε₀·ε33·C33), and the sound speed is the longitudinal one at open circuit. The effective polar frequency is that at which one vibration with all the Born charges' strength would give the ions' part of the permittivity. The shifts are means along axis 3, for a field or a strain along it, and linearity is tested only there. Coordinations are Hoppe's effective ones.", "known_errors": ["Mean errors of r²SCAN+rVV10 against measurements at room temperature, with marks that were set beforehand: undoped wurtzites' stiffness, 5% on 15 values (mark 10%); undoped wurtzites' piezoelectric constants, 17% on 6 values (mark 20%); undoped wurtzites' static permittivity, 8% on 5 values (mark 15%); AlScN's stiffness, 5% on 14 values (mark 10%) and 8% on 6 changes with doping (mark 50%); AlScN's piezoelectric constants e, 10% on 11 values (mark 20%) and 22% on 2 changes with doping (mark 50%); AlScN's piezoelectric constants d, 13% on 7 values (mark 30%); d33 in wurtzite alloys other than AlScN, 57% on 4 values (mark 30%), which misses; their gain in d33, 37% on 6 changes with doping (mark 50%); AlN alloys' coupling, 36% on 7 values (mark 30%) and 65% on 2 changes with doping (mark 50%), which misses; AlN alloys' sound speed, 6% on 5 values (mark 7%) and 20% on 3 changes with doping (mark 50%); AlN alloys' static permittivity, 19% on 8 values (mark 20%); wurtzites' optical permittivity, 12% on 11 values (mark 10%) and 37% on 5 changes with doping (mark 50%), which misses.", "For AlN and its alloys alone, the sizes were off by these amounts: static permittivity −35 to +15% (9 values); constants e −13 to +24% (14 values); constants d −22 to +28% (9 values); coupling −4 to +94% (7 values); stiffness −16 to +14% (19 values); optical permittivity −6 to −3% (3 values).", "Most alloys' measured values are films' or resonators', and laboratories differ by up to about half, so that error may not all be the method's. Strained films, GaN's piezoelectric constants and hosts other than AlN, GaN and ZnO weren't checked against measurements.", "Against denser k-meshes, in three alloys, the semilocal permittivities, stiffnesses and e33 moved by 0.2% at most, and the shears' e by under 2%.", "In 8 polar cells VASP, along our DFT code's patterns of shifts, differed on average by 12.6% in the ions' part of ε33, 1.2% in e33 and 0.3% in C33.", "In 12 nitride alloys, the standard deviation between two or three quasi-random arrangements was 0 to 8% in e33, 1 to 12% in d33f and 0 to 5% in ε33."], "phases": {"wurtzite": {"static_permittivity_33": {"r²SCAN+rVV10": 10.07, "r²SCAN": 10.12, "PBEsol": 10.75, "LDA": 10.4, "HSE06": 9.93}, "static_permittivity_11": {"r²SCAN+rVV10": 8.76, "r²SCAN": 8.79, "PBEsol": 9.33, "LDA": 9.07, "HSE06": 8.61}, "optical_permittivity_33": {"r²SCAN+rVV10": 5.0, "r²SCAN": 4.98, "PBEsol": 5.47, "LDA": 5.33, "HSE06": 4.82}, "optical_permittivity_11": {"r²SCAN+rVV10": 4.8, "r²SCAN": 4.78, "PBEsol": 5.23, "LDA": 5.1, "HSE06": 4.63}, "e33_C_per_m2": {"r²SCAN+rVV10": 1.34, "r²SCAN": 1.29, "PBEsol": 1.35, "LDA": 1.4, "HSE06": 1.33}, "e31_C_per_m2": {"r²SCAN+rVV10": -0.59, "r²SCAN": -0.57, "PBEsol": -0.61, "LDA": -0.63, "HSE06": -0.58}, "e15_C_per_m2": {"r²SCAN+rVV10": -0.37, "r²SCAN": -0.35, "PBEsol": -0.38, "LDA": -0.4, "HSE06": -0.36}, "d33_pm_per_V": {"r²SCAN+rVV10": 5.4, "r²SCAN": 5.2, "PBEsol": 5.9, "LDA": 5.9, "HSE06": 5.4}, "d31_pm_per_V": {"r²SCAN+rVV10": -2.5, "r²SCAN": -2.3, "PBEsol": -2.7, "LDA": -2.7, "HSE06": -2.4}, "d15_pm_per_V": {"r²SCAN+rVV10": -3.9, "r²SCAN": -3.7, "PBEsol": -4.4, "LDA": -4.5, "HSE06": -3.7}, "d33f_pm_per_V": {"r²SCAN+rVV10": 3.91, "r²SCAN": 3.78, "PBEsol": 4.19, "LDA": 4.13, "HSE06": 3.86}, "e31f_C_per_m2": {"r²SCAN+rVV10": -1.01, "r²SCAN": -0.96, "PBEsol": -1.04, "LDA": -1.08, "HSE06": -0.99}, "thickness_coupling_kt2_percent": {"r²SCAN+rVV10": 5.6, "r²SCAN": 5.2, "PBEsol": 5.6, "LDA": 5.9, "HSE06": 5.5}, "C33_GPa": {"r²SCAN+rVV10": 342, "r²SCAN": 341, "PBEsol": 322, "LDA": 340, "HSE06": 343}, "C11_GPa": {"r²SCAN+rVV10": 343, "r²SCAN": 342, "PBEsol": 321, "LDA": 337, "HSE06": 345}, "C12_GPa": {"r²SCAN+rVV10": 133, "r²SCAN": 130, "PBEsol": 127, "LDA": 135, "HSE06": 132}, "C13_GPa": {"r²SCAN+rVV10": 106, "r²SCAN": 104, "PBEsol": 103, "LDA": 109, "HSE06": 106}, "C44_GPa": {"r²SCAN+rVV10": 95, "r²SCAN": 96, "PBEsol": 87, "LDA": 91, "HSE06": 97}, "sound_speed_along_c_km_per_s": {"r²SCAN+rVV10": 8.94, "r²SCAN": 8.92, "PBEsol": 8.7, "LDA": 8.84, "HSE06": 8.94}, "gap_eV": {"r²SCAN+rVV10": 2.79, "r²SCAN": 2.79, "PBEsol": 2.27, "LDA": 2.45, "HSE06": 3.59}, "lattice_constants_A": {"r²SCAN+rVV10": [3.209, 5.164], "r²SCAN": [3.214, 5.173], "PBEsol": [3.214, 5.175], "LDA": [3.188, 5.135], "HSE06": [3.21, 5.16]}, "what_explains_them_in_r²SCAN+rVV10": {"c_over_a": 1.609, "mean_u": 0.3802, "least_and_most_buckling_of_a_column_A": [0.44, 0.73], "volume_per_cation_site_A3": 23.03, "density_g_per_cm3": 4.539, "by_element": {"Al": {"coordination": 4.0, "bond_A": 1.907, "bader_charge_e": 2.49, "born_charge_11_33_e": [2.57, 2.72], "shift_against_N_pm_per_MV_per_cm": 0.21, "shift_against_N_pm_per_percent_of_strain": 0.76}, "In": {"coordination": 4.0, "bond_A": 2.114, "bader_charge_e": 1.55, "born_charge_11_33_e": [2.67, 2.82], "shift_against_N_pm_per_MV_per_cm": 0.29, "shift_against_N_pm_per_percent_of_strain": 1.65}, "N": {"coordination": 3.7, "bond_A": 1.936, "bader_charge_e": -2.26, "born_charge_11_33_e": [-2.6, -2.74]}}, "largest_shear_stress_that_the_held_shape_leaves_GPa": 0.3, "effective_polar_frequency_11_33_per_cm": [606, 567], "ions'_part_of_the_permittivity_33": {"linear": 5.07, "between fields of ±1 MV/cm": 5.07}, "with_the_ions_clamped": {"e33_C_per_m2": -0.56, "C33_GPa": 435}, "ions'_part_of_e33_C_per_m2": {"linear": 1.9, "between strains of ±0.5%": 1.9}}}}, "changes": {"from": "AlN with In on 25% of the cation sites, stress-free", "the wurtzite phase's static permittivity along c": {"r²SCAN+rVV10": -0.08, "r²SCAN": -0.08, "PBEsol": -0.07, "LDA": -0.07, "HSE06": -0.07, "methods_agree_on_the_sign": "yes"}, "the wurtzite phase's e33, in C/m²": {"r²SCAN+rVV10": -0.02, "r²SCAN": -0.01, "PBEsol": -0.02, "LDA": -0.02, "HSE06": -0.01, "methods_agree_on_the_sign": "too close to tell"}, "the wurtzite phase's d33 with its plane clamped, in pm/V": {"r²SCAN+rVV10": -0.01, "r²SCAN": -0.01, "PBEsol": -0.01, "LDA": -0.01, "HSE06": -0.01, "methods_agree_on_the_sign": "too close to tell"}, "the wurtzite phase's thickness coupling kt², in %": {"r²SCAN+rVV10": 0.0, "r²SCAN": 0.0, "PBEsol": 0.0, "LDA": -0.1, "HSE06": 0.0, "methods_agree_on_the_sign": "too close to tell"}, "the wurtzite phase's C33, in GPa": {"r²SCAN+rVV10": -4, "r²SCAN": -3, "PBEsol": -3, "LDA": -3, "HSE06": -4, "methods_agree_on_the_sign": "yes"}}, "r²SCAN+rVV10_structure_of_the_wurtzite_phase": {"cell_A": [[9.627, 0.0, 0.0], [0.0, 11.116, 0.0], [0.0, 0.0, 10.328]], "fractional_positions": {"Al": "0.0010 0.0057 0.9963; 0.1639 0.2482 0.9973; 0.0003 0.1664 0.2465; 0.1682 0.4059 0.2473; 0.9968 0.0053 0.5040; 0.1653 0.2527 0.4973; 0.0016 0.1664 0.7490; 0.1670 0.4121 0.7494; 0.0046 0.4915 0.9910; 0.0048 0.4938 0.5090; 0.1631 0.7456 0.5167; 0.9963 0.6615 0.7524; 0.1649 0.9224 0.7518; 0.3321 0.0114 0.9969; 0.4956 0.2528 0.9939; 0.3349 0.1752 0.2435; 0.4946 0.4155 0.2525; 0.4981 0.2556 0.5039; 0.3320 0.1700 0.7535; 0.4956 0.4143 0.7462; 0.3276 0.4862 0.9953; 0.5048 0.9218 0.2520; 0.3283 0.4926 0.5042; 0.3329 0.6589 0.7481; 0.4978 0.9194 0.7528; 0.8394 0.2493 0.9899; 0.6715 0.0080 0.5063; 0.8378 0.2489 0.5089; 0.6660 0.1705 0.7453; 0.8366 0.4138 0.7459; 0.8371 0.7498 0.9968; 0.6661 0.6691 0.2512; 0.8319 0.9195 0.2490; 0.6663 0.4942 0.5057; 0.6687 0.6670 0.7536; 0.8375 0.9166 0.7515", "In": "0.1638 0.7512 0.9831; 0.9991 0.6619 0.2509; 0.1675 0.9274 0.2512; 0.3319 0.0088 0.5023; 0.4966 0.7506 0.0004; 0.3345 0.6555 0.2565; 0.5025 0.7497 0.5033; 0.6721 0.0037 0.9936; 0.6652 0.1680 0.2542; 0.8335 0.4163 0.2545; 0.6663 0.4943 0.9934; 0.8361 0.7544 0.5015", "N": "0.9834 0.0086 0.1810; 0.1649 0.2436 0.1857; 0.0013 0.1682 0.4379; 0.1640 0.4139 0.4370; 0.9986 0.0022 0.6893; 0.1666 0.2480 0.6858; 0.0015 0.1663 0.9338; 0.1654 0.4088 0.9338; 0.0177 0.4872 0.1737; 0.1709 0.7538 0.1843; 0.0146 0.6539 0.4569; 0.1490 0.9072 0.4579; 0.0033 0.4967 0.6929; 0.1648 0.7506 0.7037; 0.9838 0.6523 0.9352; 0.1673 0.9376 0.9363; 0.3529 0.0139 0.1849; 0.4902 0.2603 0.1797; 0.3336 0.1877 0.4296; 0.4985 0.4175 0.4420; 0.3327 0.0038 0.7063; 0.4966 0.2495 0.6886; 0.3310 0.1726 0.9387; 0.4836 0.4079 0.9275; 0.3307 0.4785 0.1819; 0.5100 0.7592 0.2075; 0.3168 0.6565 0.4625; 0.5171 0.9294 0.4344; 0.3305 0.4939 0.6877; 0.4997 0.7503 0.7106; 0.3332 0.6420 0.9291; 0.4832 0.9284 0.9313; 0.6681 0.9884 0.1962; 0.8469 0.2431 0.1734; 0.6671 0.1741 0.4626; 0.8361 0.4135 0.4628; 0.6681 0.9997 0.6946; 0.8365 0.2477 0.6921; 0.6662 0.1861 0.9305; 0.8496 0.4070 0.9292; 0.6481 0.5077 0.1988; 0.8207 0.7571 0.1851; 0.6714 0.6478 0.4318; 0.8338 0.9363 0.4350; 0.6652 0.4991 0.6937; 0.8336 0.7505 0.7055; 0.6810 0.6744 0.9323; 0.8544 0.9100 0.9332"}}, "run_times": ["one phase's search with PET-MAD, and its r²SCAN+rVV10 relaxations in our DFT code, 2 runs (96 atoms): 144 to 207 s each on 8 vCPUs (AMD EPYC).", "r²SCAN+rVV10 relaxations and responses to fields and strains, for 1 phase, in our DFT code (96 atoms): 50 s on one H200.", "the phases relaxed again in r²SCAN, in our DFT code, with steps from PET-MAD (96 atoms): 62 s on 8 vCPUs (AMD EPYC).", "r²SCAN relaxations and responses to fields and strains, for 1 phase, in our DFT code (96 atoms): 31 s on one H200.", "the phases relaxed again in PBEsol, in our DFT code, with steps from PET-MAD (96 atoms): 38 s on 8 vCPUs (AMD EPYC).", "PBEsol relaxations and responses to fields and strains, for 1 phase, in our DFT code (96 atoms): 33 s on one H200.", "the phases relaxed again in LDA, in our DFT code, with steps from PET-MAD (96 atoms): 60 s on 8 vCPUs (AMD EPYC).", "LDA relaxations and responses to fields and strains, for 1 phase, in our DFT code (96 atoms): 28 s on one H200.", "HSE06 relaxations and responses to fields and strains, for 1 phase, in our DFT code (96 atoms): 122 s on one H200."]}